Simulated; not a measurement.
{"formula": "Au3InSb", "space_group": "Cmcm", "property": "relaxed structure and formation energy", "method": {"name": "r²SCAN", "program": "dft", "known_error": "On compounds other than oxides and halides in our tests, it missed measured formation enthalpies by 0.06 eV per atom and volumes by 1.6% on average. Its competing phases and elements may have used any of our builds. Put on one zero, their energies agreed within 0.13 meV per atom in nine of ten, but about one magnetic run in fifty ended in another state."}, "notes": ["A learned potential took the relaxation's first steps, and DFT finished it. No distortion of lower symmetry was looked for, except any that an order of spins or orbitals brings, so the crystal may be unstable against one.", "The values with spin–orbit coupling rest on a further run, with no atom moved. All the others leave it out.", "The hull is built from a list of measured and predicted phases of these elements, in the same method. Most of those were relaxed by a learned potential and then loosely by DFT, which in a few left the potential's cell as it was.", "In our tests the cohesive energies of 22 transition metals missed by 0.4 eV per atom on average, and a compound carries its elements' errors in proportion.", "The states at the Fermi level are averaged over about 0.1 eV.", "A label such as Au1 counts that element's sites, in the structure's order.", "The formation energy is relative to fcc Au, tetragonal In and rhombohedral Sb.", "Our list of phases has no other structure of this formula, so none was compared."], "values": {"formation_energy_eV_per_atom": -0.094, "energy_above_hull_meV_per_atom": 40, "cohesive_energy_eV_per_atom": 3.14, "band_gap_eV": 0.0, "states_at_fermi_level_per_eV_per_atom": 0.28, "unenhanced_sommerfeld_coefficient_mJ_per_K2_per_mol_of_atoms": 0.66, "density_g_per_cm3": 11.57, "volume_Å3_per_atom": 23.74, "magnetic_order": "none", "formation_energy_with_spin_orbit_eV_per_atom": -0.092, "band_gap_with_spin_orbit_eV": 0.0, "states_at_fermi_level_with_spin_orbit_per_eV_per_atom": 0.28, "dimensions_of_bonding": 3, "is_polar": false, "nearest_neighbours_Å": {"Au–Sb": 2.67, "Au–In": 2.81}, "neighbours": {"Au1": "2 Sb at 2.67 Å (106° apart), 1 In at 2.96 Å and 4 Au at 3.01 Å", "Au2": "1 Sb at 2.67 Å, 3 Au (1 at 2.73 and 2 at 3.01 Å) and 3 In (1 at 2.81 and 2 at 2.86 Å)", "In": "7 Au (2 at 2.81, 4 at 2.86 and 1 at 2.96 Å) and 1 Sb at 3.16 Å", "Sb": "4 Au at 2.67 Å and 1 In at 3.16 Å"}, "lowest_mixture_of_other_formulas": [{"formula": "Au2InSb", "space_group": "P-6m2", "share_of_atoms": 0.8, "formation_energy_eV_per_atom": -0.167, "structure_is_by_analogy": true}, {"formula": "Au", "share_of_atoms": 0.2}], "energy_above_that_mixture_meV_per_atom": 40}, "structure": {"cell": {"a": 4.26, "b": 15.475, "c": 7.203}, "sites": [["Au", "4c", 0, 0.0467, 0.25], ["Au", "8f", 0, 0.3478, 0.5607], ["In", "4c", 0, 0.2378, 0.25], ["Sb", "4c", 0, 0.4422, 0.25]], "relaxed_in": "r²SCAN", "before_relaxation": {"source": "a calculated one from the Alexandria database", "space_group": "Cmcm", "cell": {"a": 4.35, "b": 15.594, "c": 7.256}, "sites": [["Au", "4c", 0, 0.0467, 0.25], ["Au", "8f", 0, 0.3487, 0.56], ["In", "4c", 0, 0.238, 0.25], ["Sb", "4c", 0, 0.4448, 0.25]]}}, "notes_on_the_results": {"notes": ["No lower state came from starting with parallel spins."]}, "run_times": {"relaxation_and_ground_state": ["The learned potential PET-MAD, first guess at the structure, which DFT may not use (10 atoms): 9 s on 4 vCPUs (Intel Xeon).", "r²SCAN single point, 5 runs (10 atoms): from 14 s (160 k-points, light settings) to 59 s (384 k-points) on 4 vCPUs (Intel Xeon), summing to 2.7 min.", "r²SCAN relaxation, 2 runs (10 atoms): 21 s (162 k-points, 10 steps) and 24 s (384 k-points, 5 steps) on 16 vCPUs (Intel Xeon).", "r²SCAN single point with band energies (10 atoms, 192 k-points, bands at 229 k-points): 18 s on 16 vCPUs (Intel Xeon).", "r²SCAN single point with density of states (10 atoms, 80 k-points, 640-point k-mesh for the density of states): 9 s on 16 vCPUs (AMD EPYC).", "r²SCAN+SOC single point with density of states (10 atoms, 80 k-points, 640-point k-mesh for the density of states): 55 s on 16 vCPUs (Intel Xeon).", "Together these used 45 vCPU-minutes."]}}